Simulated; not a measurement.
{"material": "amorphous Si₈₂H₁₃C₅ at 2.339 g/cm³", "family": "covalent amorphous films", "design": {"base": "Si", "second": "C", "second_percent": 5, "third": "H", "third_percent": 13, "fourth": null, "fourth_percent": 0, "packing": 102}, "nominal_atomic_percent": {"C": 5.0, "H": 13.0, "Si": 82.0}, "method": "One cell of this glass, which learned potentials quenched from the melt and DFT then relaxed. One cell's values scatter about the glass's. Springs hindered gas molecules from forming while it was hot, and where there is Si they also hinder any O from bonding to C or H. The density is an input. So fast a quench leaves far more dangling bonds than a real film has, and the composition may really crystallise or unmix. VASP then calculated the cells in r²SCAN+rVV10 at one k-point, without spin. A cell counts as relaxed if no force is over 0.15 eV/Å. A learned potential proposes how the ions follow a strain or a field, and directions in which it slides are pinned. That can leave one cell's modulus a fifth too high. The moduli are Voigt's averages, an upper bound. Neighbours are counted within 0.4 Å of the sum of their covalent radii but not across four-membered rings, and their means are over the atoms other than hydrogen. The mean bond length averages each kind of bond's median, and leaves out bonds to hydrogen. The formation energy is from the elements' crystals and molecules, whose runs had their own cutoff and k-meshes, with no correction. The electrons' responses are plain r²SCAN's. The spectrum is of independent electrons on a finer mesh, with the empty bands raised by HSE06's shift. The index is at 633 nm, from ε∞ in a finite field, with that spectrum's dispersion. A defect's absorption can pull a cell's index below √ε∞.", "check_against_measurements": {"summary": "Against measurements on deposited films, at their measured densities, this method's mean error, and its root-mean-square error in a change, were: Young's modulus 15% high and 31% (9 cases, and 4 with no value); index 31% high and 76% (10 cases, and 7 with no value); dielectric constant κ 4% low and 23% (13 cases, and 1 with no value). Over amorphous materials of all sorts, they were 1% high and 2% for 50 bond lengths, and 1% high and 13% for 53 coordination numbers. The index did no better than predicting no change. No formation energy or thermal conductivity was compared.", "properties": {"Young's modulus": {"bar": "missed, with an error in a change of 31%, against a bar of 22% and 143% for predicting no change", "least_change_taken_as_resolved": "37%"}, "dielectric constant κ": {"bar": "missed, with an error in a change of 23%, against a bar of 15% and 40% for predicting no change", "least_change_taken_as_resolved": "27%"}, "mean bond length": {"bar": "missed, with an error in a change of 2.7% among films, against a bar of 2% and 22% for predicting no change", "least_change_taken_as_resolved": "4%"}, "mean coordination number": {"bar": "missed, with an error in a change of 13% (15% among films), against a bar of 10% and 69% for predicting no change", "least_change_taken_as_resolved": "17%"}}, "failed": {"refractive index": "an error in a change of 76%, against a bar of 3.5% and 18% for predicting no change"}}, "atoms_in_the_cell": {"C": 6, "H": 14, "Si": 90}, "density_g_per_cm3": 2.339, "youngs_modulus_gpa": 105.803, "mean_coordination": 3.979, "mean_bond_length_angstrom": 2.304, "formation_energy_ev_per_atom": 0.244, "pressure_gpa": 2.288, "bulk_modulus_gpa": 76.401, "shear_modulus_gpa": 41.681, "hse06_gap_between_levels_at_gamma_ev": 0.479, "failures": ["It gave no response to a field. Its ε∞ was very uneven or far too large, as a level in the gap can make it, and is left out."], "structure_from_the_learned_potential": {"cubic_cell_side_angstrom": 12.288, "positions_angstrom": {"C": [[2.363, 8.392, 7.938], [5.082, 6.504, 8.394], [7.522, 6.052, 10.746], [3.296, 9.496, 8.514], [5.354, 7.425, 0.445], [4.59, 6.684, 9.822]], "H": [[5.697, 5.612, 8.277], [3.938, 10.212, 5.77], [6.862, 10.19, 9.148], [6.878, 11.294, 7.227], [6.405, 8.51, 10.449], [5.62, 10.579, 10.93], [7.429, 8.989, 7.072], [3.321, 10.409, 7.914], [4.267, 6.393, 7.681], [5.678, 7.358, 8.06], [5.045, 11.762, 7.313], [4.325, 9.144, 8.597], [3.96, 7.579, 9.868], [2.86, 7.609, 7.366]], "Si": [[8.699, 1.764, 7.393], [6.055, 1.82, 1.446], [2.89, 4.07, 6.591], [3.995, 1.343, 9.662], [3.504, 11.722, 0.624], [7.313, 0.021, 0.715], [10.494, 0.678, 8.55], [8.172, 10.62, 9.698], [4.259, 0.712, 7.492], [5.996, 7.18, 10.945], [3.443, 5.324, 10.415], [6.557, 5.879, 3.454], [1.639, 10.348, 3.792], [4.15, 4.346, 0.104], [9.216, 6.982, 10.753], [2.581, 3.08, 1.201], [6.22, 1.674, 10.138], [0.319, 6.085, 0.308], [8.451, 9.264, 1.252], [11.882, 7.859, 1.725], [6.413, 0.601, 4.547], [7.987, 4.91, 9.264], [1.042, 8.102, 3.533], [7.494, 10.888, 3.976], [11.33, 1.424, 0.271], [11.981, 7.649, 5.394], [5.677, 9.365, 3.542], [3.494, 7.526, 0.853], [0.211, 12.173, 3.28], [1.186, 5.963, 10.44], [4.137, 0.619, 4.248], [11.378, 8.885, 8.69], [8.84, 5.844, 3.262], [11.254, 11.661, 1.405], [11.346, 12.088, 5.326], [2.652, 2.09, 5.272], [10.01, 3.924, 10.154], [9.99, 1.597, 10.645], [6.941, 2.989, 8.402], [11.712, 5.312, 5.226], [0.789, 8.931, 7.061], [8.67, 6.066, 7.32], [9.898, 10.709, 8.11], [0.455, 4.082, 6.887], [7.998, 0.383, 10.828], [0.503, 1.018, 8.483], [12.076, 4.032, 3.247], [9.17, 1.574, 3.435], [5.591, 10.872, 0.106], [9.758, 8.582, 4.967], [6.014, 3.117, 11.866], [0.974, 10.93, 5.95], [5.745, 7.446, 4.916], [1.279, 8.003, 9.452], [11.912, 4.809, 9.0], [9.169, 9.276, 11.312], [11.38, 9.962, 10.806], [7.649, 12.241, 6.392], [9.566, 2.679, 5.448], [7.026, 2.481, 3.397], [5.198, 2.898, 6.825], [10.384, 6.792, 8.692], [11.743, 2.081, 5.94], [1.053, 2.96, 9.696], [0.772, 2.086, 3.976], [2.804, 6.589, 3.004], [3.223, 3.491, 8.966], [8.928, 11.444, 2.162], [9.468, 10.798, 5.746], [5.808, 4.016, 4.719], [9.716, 7.93, 2.686], [10.475, 2.825, 1.973], [4.027, 5.614, 4.896], [0.139, 9.755, 0.541], [2.395, 0.427, 11.135], [7.741, 7.843, 6.167], [6.111, 8.93, 1.263], [1.148, 2.207, 11.907], [1.468, 4.938, 1.993], [9.443, 4.985, 5.384], [9.186, 4.595, 1.348], [2.386, 9.836, 10.198], [2.055, 0.487, 6.836], [3.865, 1.242, 2.032], [10.482, 5.425, 11.964], [5.673, 5.767, 1.273], [7.388, 4.883, 12.239], [3.849, 10.61, 4.332], [0.752, 11.497, 9.995], [2.503, 9.644, 0.315]]}}, "structure_relaxed_by_dft": {"cubic_cell_side_angstrom": 12.288, "positions_angstrom": {"C": [[2.316, 8.359, 7.935], [5.128, 6.577, 8.44], [7.55, 6.041, 10.767], [3.284, 9.454, 8.484], [5.383, 7.405, 0.507], [4.62, 6.754, 9.867]], "H": [[5.704, 5.653, 8.327], [3.911, 10.19, 5.797], [6.864, 10.177, 9.139], [6.823, 11.131, 7.113], [6.477, 8.532, 10.534], [5.618, 10.579, 10.958], [7.447, 8.97, 7.115], [3.304, 10.364, 7.874], [4.318, 6.515, 7.71], [5.78, 7.408, 8.141], [5.105, 11.847, 7.392], [4.314, 9.094, 8.551], [4.015, 7.668, 9.926], [2.792, 7.53, 7.406]], "Si": [[8.67, 1.681, 7.361], [6.037, 1.822, 1.418], [2.819, 4.11, 6.587], [3.963, 1.441, 9.674], [3.5, 11.715, 0.633], [7.31, 0.023, 0.726], [10.514, 0.709, 8.548], [8.168, 10.607, 9.71], [4.268, 0.773, 7.511], [6.038, 7.193, 10.997], [3.434, 5.416, 10.462], [6.549, 5.756, 3.543], [1.66, 10.374, 3.759], [4.153, 4.368, 0.111], [9.257, 6.97, 10.782], [2.579, 3.102, 1.203], [6.209, 1.684, 10.132], [0.331, 6.061, 0.32], [8.464, 9.246, 1.251], [11.841, 7.833, 1.707], [6.378, 0.628, 4.529], [8.019, 4.889, 9.274], [1.005, 8.137, 3.509], [7.484, 10.933, 3.937], [11.354, 1.428, 0.233], [11.961, 7.638, 5.374], [5.695, 9.344, 3.588], [3.462, 7.435, 0.728], [0.229, 12.193, 3.23], [1.166, 5.986, 10.446], [4.113, 0.614, 4.229], [11.321, 8.916, 8.646], [8.834, 5.789, 3.279], [11.277, 11.669, 1.354], [11.331, 12.084, 5.275], [2.658, 2.116, 5.266], [10.052, 3.925, 10.158], [9.975, 1.613, 10.637], [6.944, 2.977, 8.379], [11.7, 5.293, 5.229], [0.767, 8.933, 7.029], [8.68, 6.041, 7.326], [9.885, 10.759, 8.092], [0.416, 4.045, 6.911], [7.982, 0.385, 10.834], [0.533, 1.018, 8.488], [12.091, 4.043, 3.236], [9.187, 1.563, 3.402], [5.592, 10.861, 0.139], [9.719, 8.539, 4.971], [6.014, 3.139, 11.846], [0.972, 10.937, 5.926], [5.746, 7.403, 4.935], [1.208, 8.041, 9.467], [11.918, 4.867, 8.986], [9.193, 9.262, 11.317], [11.415, 9.987, 10.771], [7.576, 12.155, 6.351], [9.559, 2.626, 5.434], [7.045, 2.46, 3.353], [5.229, 2.917, 6.806], [10.377, 6.817, 8.698], [11.731, 2.06, 5.925], [1.082, 2.986, 9.656], [0.774, 2.095, 3.973], [2.776, 6.655, 2.978], [3.265, 3.61, 8.956], [8.949, 11.447, 2.14], [9.5, 10.751, 5.739], [5.542, 3.855, 4.574], [9.679, 7.88, 2.687], [10.523, 2.808, 1.976], [3.955, 5.674, 4.875], [0.138, 9.727, 0.528], [2.41, 0.488, 11.179], [7.729, 7.814, 6.205], [6.135, 8.927, 1.301], [1.141, 2.28, 11.888], [1.485, 4.959, 2.015], [9.439, 4.935, 5.402], [9.204, 4.546, 1.355], [2.4, 9.832, 10.191], [2.081, 0.485, 6.835], [3.853, 1.253, 2.023], [10.507, 5.411, 11.996], [5.707, 5.73, 1.326], [7.413, 4.86, 12.272], [3.867, 10.59, 4.354], [0.826, 11.53, 10.002], [2.517, 9.626, 0.307]]}}, "run_times": ["melt and quenches on learned NEPs in LAMMPS, and an anneal on PET-MAD-S 1.6, 6 runs (107 to 110 atoms): 2,586 to 2,745 s each on 4 vCPUs (Intel Xeon).", "r²SCAN+rVV10 relaxation in VASP, 6 runs (107 to 110 atoms): 412 to 1,382 s each on 16 vCPUs (AMD EPYC).", "r²SCAN response to a field in VASP, 3 runs (108 to 110 atoms): 2,146 to 4,926 s each on 16 vCPUs (AMD EPYC).", "r²SCAN+rVV10 force constants in VASP, 3 runs (108 to 110 atoms): 505 to 792 s each on 16 vCPUs (AMD EPYC, Intel Xeon).", "r²SCAN+rVV10 elastic constants in VASP, 6 runs (107 to 110 atoms): 598 to 3,311 s each on 16 vCPUs (AMD EPYC, Intel Xeon).", "HSE06 levels in VASP, 4 runs (107 to 110 atoms): 100 to 308 s each on 16 vCPUs (AMD EPYC).", "r²SCAN optical spectrum in VASP, 4 runs (107 to 110 atoms): 322 to 884 s each on 16 vCPUs (AMD EPYC, Intel Xeon).", "r²SCAN response to a field in VASP, with no result: 61 s on 16 vCPUs (Intel Xeon)."]}